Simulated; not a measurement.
{"formula": "SrCO3", "space_group": "Pnma", "property": "relaxed structure and ground state", "method": {"name": "B3LYP", "program": "dft", "in_general": "The crystal is relaxed with density functional theory in a plane-wave PAW code, using B3LYP, a hybrid functional that was fitted to molecules, with a fifth of exact exchange, with spin. DFT starts from a learned potential's guess (PET-MAD or PET-OMat) where that lies near the starting structure, and from the starting structure too where the guess goes far. A few collinear magnetic orders are tried wherever a moment survives, and the relaxation keeps the starting symmetry unless such an order lowers it. All this is at 0 K, for perfectly ordered crystals, without zero-point energy, spin–orbit coupling, a Hubbard U or long-range dispersion forces. Here r²SCAN relaxes each crystal first and searches its magnetic orders. B3LYP then relaxes it again on a coarser k-mesh, and its energy is corrected to the usual mesh by the change that r²SCAN shows between the two. In HSE06, where we tested it, that leaves an error of about 2 meV per atom in an insulator, and up to 20 in a metal. Where both functionals give a crystal no moments and a gap of over 0.15 eV, and r²SCAN shows that the coarser mesh displaces its structure, that is corrected in the same way."}, "structure": {"cell": {"a": 6.172, "b": 5.15, "c": 8.491}, "sites": [["Sr", "4c", 0.2437, 0.25, 0.0839], ["C", "4c", 0.08, 0.25, 0.7417], ["O", "4c", 0.0879, 0.25, 0.5908], ["O", "8d", 0.0812, 0.0339, 0.8178]], "relaxed_in": "B3LYP", "starting_structure": "a measured one from the Crystallography Open Database", "before_relaxation": {"space_group": "Pnma", "cell": {"a": 6.02, "b": 5.093, "c": 8.376}, "sites": [["Sr", "4c", 0.2417, 0.25, 0.0841], ["C", "4c", 0.08, 0.25, 0.742], ["O", "4c", 0.095, 0.25, 0.587], ["O", "8d", 0.088, 0.031, 0.819]]}}, "values": {"volume_Å3_per_atom": 13.49, "density_g_per_cm3": 3.63, "formation_energy_eV_per_atom": -2.442, "band_gap_eV": 6.72, "least_direct_gap_eV": 6.73, "magnetic_order": "none"}, "measured": ["Measured at an unlisted temperature: a = 6.020 Å, b = 5.093 Å and c = 8.376 Å (Pannhorst and Löhn, Zeitschrift für Kristallographie 131, 455, 1970; COD 9008198). The relaxed volume is 5.1% larger. In the measured cell, the relaxed fractional coordinates put every atom within 0.06 Å of its measured place."], "notes_on_the_results": {"notes": ["Relaxed SrCO₃: space group Pnma, 20 atoms in the primitive cell, 13.49 Å³ per atom, 3.63 g/cm³", "Neighbours: Sr has 9 O at 2.59 to 2.78 Å. C has 3 O (1 at 1.28 and 2 at 1.29 Å). O1 has 1 C at 1.28 Å and 3 Sr (1 at 2.59 and 2 at 2.78 Å). O2 has 1 C at 1.29 Å and 3 Sr (1 at 2.62, 1 at 2.69 and 1 at 2.71 Å). The shortest Sr–C distance is 3.08 Å.", "Formation energy: −2.442 eV per atom, from fcc Sr (space group Fm-3m), graphite (space group P6_3/mmc) and O₂ molecules.", "Magnetism: no moments.", "r²SCAN had relaxed the crystal to 12.91 Å³ per atom.", "Band gap (B3LYP): 6.72 eV, indirect, from the zone-boundary point k = (0.5, 0, 0) to Γ. The least direct gap is 6.73 eV, at Γ. On this structure r²SCAN's gap is 5.15 eV, and its least direct gap is 5.17 eV. Here k is in the reciprocal axes of the conventional cell."]}, "run_times": {"this_calculation": ["r²SCAN single point, 4 runs (20 atoms): from 5 s (18 k-points) to 12 s (144 k-points) on 4 vCPUs (AMD EPYC), summing to 38 s.", "r²SCAN relaxation (20 atoms, 36 k-points, 5 steps): 11 s on 4 vCPUs (Intel Xeon).", "B3LYP relaxation (20 atoms, 18 k-points, 7 steps): 30 s on 16 vCPUs (AMD EPYC).", "r²SCAN single point with band energies (20 atoms, 36 k-points, bands at 73 k-points): 8 s on 16 vCPUs (AMD EPYC).", "r²SCAN single point with band energies (20 atoms, 36 k-points, bands at 15 k-points): 8 s on 4 vCPUs (AMD EPYC).", "B3LYP single point with band energies (20 atoms, 24 k-points, bands at 1 k-point): 13 s on 16 vCPUs (AMD EPYC).", "Together these used 17 vCPU-minutes."]}}